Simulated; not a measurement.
{"step": "CHCHC* → CCHC* + H*", "covered_by": "CN*, 2 in the cell, or 2.0 a nm²", "face": "Rh(111)", "about": "Part of a network of reactions for the thermal atomic layer deposition of Rh on itself. The slab was cut from the crystal at rev-vdW-DF2's lattice (a = 3.811 Å), and is 6.6 Å thick, with its lowest 50% of atoms held. In rev-vdW-DF2's tests of this slab with Cl, CO and an adatom, a finer k-mesh than the energies' moved an energy of adsorption by up to 0.01 eV (0.6%), a wider cell (where the site was the same) by 0.04 eV (2.1%), and more held layers by 0.06 eV (3.0%), where the percentages are of those energies' mean size. The clean slab has no moment in rev-vdW-DF2, but r²SCAN+rVV10 has a magnetic state that is 3 meV an atom lower, which isn't used.", "method": "Plane-wave PAW DFT in our DFT code. rev-vdW-DF2 made the structures and vibrations, from starts that learned potentials proposed, and r²SCAN+rVV10, optB88-vdW and RPBE are single points on those structures. optB88-vdW is close kin to rev-vdW-DF2, so their agreement shows little. RPBE has no dispersion, so it binds large fragments too weakly, to the slab and to each other. A star marks what is adsorbed. Energies are electronic, with no zero-point energy unless they say so. PET-MAD ran with D3 dispersion. The slab is Rh64, with its lowest 32 atoms held, in a cell of 1.01 nm² by 22.5 Å, with a dipole correction. Its k-mesh is 2×2 shifted for structures and 3×3 shifted for energies, which are extrapolated from a Gaussian smearing of 0.2 eV. Each energy had a search for lower electronic states. rev-vdW-DF2's also tested for a magnet, and the other methods have spin only where it found one. In a bond or a structure the slab's atoms are marked (s) and the layer's (l), and z is from the slab's highest atom under the layer alone. Atoms count as bonded within 1.22 times the sum of their covalent radii plus 0.1 Å, and hollows of different stacking aren't told apart. Wavenumbers are with the slab held still, so by the reduced mass the stretch of a bond to one of its atoms is too low, by up to about half where that atom is much the lighter. The layer is held still too, so the stretch of a heavy atom's bond to one of its light atoms can be several times too low. The layer's copies are spectators, and whatever the equation names is added to them. Every structure has that same count, which stay whole on the slab but are arranged anew, and its energy is taken against the layer alone, as its own search arranged it, which needn't be the lowest way. What is added can squeeze the spectators into the rest of a small cell, which can cost more than on a wide face at this coverage. Only a metal atom that is added, bare or in a complex, may bond to spectators, and not if one of its ligands is their like. Any other bond to one counts as another species, and so as another step. Whether such a layer would form, or last at a process's temperature, isn't tested here. Each reactant and product is at its lowest found, in a cell of its own with the whole layer.", "the_layer_alone_in_rev-vdW-DF2": {"copies_by_their_bonds": {"C to 3 Rh; N to 2 Rh": 2}}, "search": "The learned potential PET-MAD began 18 scans and 40 guesses with the bonds half made, tried tops in 64 further arrangements of the spectators, and refined the lowest. DFT tried 3 of its lowest paths, and a lower one may exist. Moves between sites, of the spectators too, are taken to be faster than the step.", "known_errors": ["Against 15 barriers of small molecules on Ru, Rh, Ir and NiAl, derived from measurements (three are those of functionals that match molecular beams, one of them RPBE), the mean absolute error was 0.41 eV (46% of the mean size) in rev-vdW-DF2, 0.50 (55%) in r²SCAN+rVV10, 0.35 (39%) in optB88-vdW and 0.16 (18%) in RPBE. On average rev-vdW-DF2 put the 7 from the gas 0.56 eV (77%) too low, the 5 splittings on the surface 0.29 eV (31%) too low and the 3 recombinations 0.28 eV (22%) too high. In rev-vdW-DF2, 29 differences between them of over 0.2 eV (0.87 on average) were 58% off, and 86% had the right sign. So rev-vdW-DF2 missed our pass mark (0.2 eV and 25%, with differences under 50% off and 85% right in sign). RPBE met it. Trends between faces are barely tested. No measured case had a halogen, a precursor or a large ligand, or was on Mo or a silicide.", "That check is of clean faces. Among spectators only two values were checked, water's binding among O on Ru and CO's barrier to burning among O on Rh (with 0.44 of a layer, against the measured 0.5), and the mean absolute error was 0.18 eV (20% of the mean size) in rev-vdW-DF2, 0.33 (37%) in r²SCAN+rVV10, 0.18 (21%) in optB88-vdW and 0.27 (30%) in RPBE. These are too few for a pass.", "A lower arrangement may exist. A fragment that is no step's reactant has seldom had such a start.", "Of 161 random states and tops on covered faces, a search twice as long from another seed found one lower by over 0.1 eV for 29 (18%), by 1.12 eV at most, and only a higher one for 25. It found one for 1 of the 2 that had none.", "In 14 random cases with no spin in the narrower cells, VASP's r²SCAN+rVV10 gave the saddles' heights over their two ends within 0.008 eV of this program's on average (1.0% of their mean size), and 0.04 eV at worst."], "outcome": "The top is a saddle that was converged on DFT's forces, with a negative curvature along its mode. DFT relaxations from its two sides gave the structures before and after it. Those could stop at 0.05 eV/Å, so either may be a shelf and no true minimum.", "top_above_the_reactants_eV": {"covered": {"rev-vdW-DF2": 0.82, "r²SCAN+rVV10": 0.84, "optB88-vdW": 0.9, "RPBE": 0.86, "range": "0.08 eV, 9% of their mean size (0.08 eV without RPBE)"}, "clean": {"rev-vdW-DF2": 0.75, "r²SCAN+rVV10": 0.75, "optB88-vdW": 0.84, "RPBE": 0.81}}, "top_above_the_products_eV": {"covered": {"rev-vdW-DF2": 0.46, "r²SCAN+rVV10": 0.44, "optB88-vdW": 0.46, "RPBE": 0.48, "range": "0.04 eV, 9% of their mean size (0.02 eV without RPBE)"}, "clean": {"rev-vdW-DF2": 0.52, "r²SCAN+rVV10": 0.57, "optB88-vdW": 0.52, "RPBE": 0.52}}, "reaction_energy_eV": {"covered": {"rev-vdW-DF2": 0.35, "r²SCAN+rVV10": 0.4, "optB88-vdW": 0.44, "RPBE": 0.38, "range": "0.09 eV, 23% of their mean size (0.09 eV without RPBE)", "signs": "agree"}, "clean": {"rev-vdW-DF2": 0.23, "r²SCAN+rVV10": 0.19, "optB88-vdW": 0.32, "RPBE": 0.29}}, "rise_of_the_top_from_the_clean_face_eV": {"rev-vdW-DF2": 0.07, "r²SCAN+rVV10": 0.1, "optB88-vdW": 0.04, "RPBE": 0.04, "range": "0.06 eV, of values near zero (0.06 eV without RPBE)", "signs": "agree"}, "rates": {"about": "By transition-state theory, at kT/h over the highest in free energy of the top and the two sides, with no tunnelling, diffusion or count of equivalent paths. Where two fragments meet, a constant is per site, and is to be multiplied by both coverages. The adsorbate's atoms vibrate harmonically on a rigid slab, with imaginary modes and those under 50 cm⁻¹ raised to that, which understates the entropy of what is loosely bound. They leave out the layer's own vibrations and the entropy of its arrangements.", "°C": [200, 300, 400], "forward": {"rev-vdW-DF2_zero_point_change_to_the_top_eV": -0.14, "rev-vdW-DF2_prefactor_over_the_top_at_300_°C_per_s": "6.9e+12", "log10_rate_constant_per_s": {"rev-vdW-DF2": [5.6, 6.9, 7.9], "r²SCAN+rVV10": [5.3, 6.7, 7.6], "optB88-vdW": [4.7, 6.2, 7.2], "RPBE": [5.1, 6.5, 7.5], "range": [0.9, 0.7, 0.7], "range_without_RPBE": [0.9, 0.7, 0.7]}}, "backward": {"rev-vdW-DF2_zero_point_change_to_the_top_eV": 0.0, "rev-vdW-DF2_prefactor_over_the_top_at_300_°C_per_s": "1.0e+13", "log10_rate_constant_per_s": {"rev-vdW-DF2": [8.0, 9.0, 9.6], "r²SCAN+rVV10": [8.3, 9.1, 9.7], "optB88-vdW": [8.1, 9.0, 9.6], "RPBE": [7.8, 8.8, 9.4], "range": [0.5, 0.3, 0.3], "range_without_RPBE": [0.3, 0.1, 0.1]}}}, "in_rev-vdW-DF2": {"apart": {"CHCHC*": "C to 3 Rh; C to 1 Rh; C to 2 Rh", "CCHC*": "C to 3 Rh (×2); C to 1 Rh", "H*": "H to 3 Rh"}, "along_the_path": {"before": {"eV_against_the_top_on_the_structures_mesh": -0.72, "parting_C4–H5_Å": 1.1, "bonded": "C to 3 Rh; C to 1 Rh; C to 2 Rh"}, "top": {"eV_against_the_top_on_the_structures_mesh": 0.0, "parting_C4–H5_Å": 1.64, "bonded": "C to 3 Rh (×2); C to 1 Rh; H to 1 Rh"}, "after": {"eV_against_the_top_on_the_structures_mesh": -0.49, "parting_C4–H5_Å": 2.91, "bonded": "C to 3 Rh (×2); C to 1 Rh; H to 3 Rh"}}, "at_the_top": {"bonds_to_the_slab_Å": {"C1–Rh(s)": [1.95, 2.01, 2.06], "C2–Rh(s)": [2.15], "C4–Rh(s)": [1.96, 2.03, 2.08], "H5–Rh(s)": [1.63]}, "own_bonds_Å": {"C1–C2": 1.45, "C2–H3": 1.09, "C2–C4": 1.45}, "bader_charge_e": -0.48, "bader_charges_e": {"C1": -0.3, "C2": -0.03, "H3": 0.11, "C4": -0.29, "H5": 0.02}, "work_function_eV": {"the_layer_alone": 5.87, "with_it": 5.6}, "wavenumbers_cm-1": "809i 311 323 405 447 468 506 547 649 815 1059 1143 1195 1823 3050", "to_the_nearest_spectators_Å": ["C1–C(l) 3.25", "H3–N(l) 3.54"], "structure_Å": "C1 0.00 0.00 1.26; C2 1.18 -0.45 1.97; H3 1.16 -1.17 2.80; C4 2.37 -0.03 1.26; H5 3.70 -0.85 1.77; Rh(s) -1.49 -0.87 0.24; Rh(s) -0.20 1.48 0.01; Rh(s) 1.16 -1.03 -0.10; Rh(s) 2.48 1.46 0.01; Rh(s) 3.81 -0.94 0.15; C(l) -2.81 -1.64 1.42; N(l) -0.59 -4.17 2.13"}}, "run_times": ["a search for a fragment's layers with the learned potential PET-MAD (96 atoms): 2,444 s on 16 vCPUs (AMD EPYC).", "anneals by molecular dynamics, and relaxations with a learned potential, and not DFT (68 atoms): 172 s on one shared H100.", "relaxations with a learned potential, and not DFT (68 atoms): 2 s on one shared H100.", "rev-vdW-DF2 relaxation of a slab in our DFT code, 5 runs (68 atoms): 48 to 91 s each on 16 vCPUs (AMD EPYC).", "rev-vdW-DF2 single point on a slab in our DFT code, with a search for lower electronic states, 3 runs (68 to 73 atoms): 26 to 372 s each on 16 vCPUs (AMD EPYC, Intel Xeon).", "a search for a fragment's poses with the learned potential PET-MAD (69 atoms): 176 s on 16 vCPUs (AMD EPYC).", "a search for a step's saddles with the learned potential PET-MAD, 2 runs (69 to 73 atoms): 379 to 905 s each on 16 vCPUs (AMD EPYC).", "a search for a fragment's poses among spectators with the learned potential PET-MAD (73 atoms): 158 s on 16 vCPUs (AMD EPYC).", "rev-vdW-DF2 search for a saddle and its ends in our DFT code, with the learned potential PET-MAD choosing the steps (73 atoms): 1,134 s on 16 vCPUs (AMD EPYC).", "r²SCAN+rVV10 single point on a slab in our DFT code, with a search for lower electronic states, 2 runs (68 to 73 atoms): 99 to 159 s each on 16 vCPUs (AMD EPYC).", "optB88-vdW single point on a slab in our DFT code, with a search for lower electronic states, 2 runs (68 to 73 atoms): 40 to 58 s each on 16 vCPUs (AMD EPYC).", "RPBE single point on a slab in our DFT code, with a search for lower electronic states, 2 runs (68 to 73 atoms): 29 to 51 s each on 16 vCPUs (AMD EPYC, Intel Xeon).", "rev-vdW-DF2 force constants of an adsorbate by finite differences in our DFT code (73 atoms): 426 s on 16 vCPUs (Intel Xeon)."]}